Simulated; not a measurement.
{"material": "amorphous SiO₂/largely crystalline HfO₂ with an oxide layer of 75% B and 25% Ce", "family": "dipole layers between amorphous silica and largely crystalline hafnia", "design": {"dopant": "B", "codopant": "Ce", "share": 25}, "added_cations_1e14_per_cm2": {"B": 5.44, "Ce": 1.81}, "method": "Learned potentials made this structure. NEP89 quenched the two films, and PET-MAD relaxed them, and then, with every mass set to 25 u, melted the middle of the stack at 5000 K, held it at 3200 K for 4.5 ps, cooled it to 1400 K in 9 ps and then to 100 K, and relaxed it. r²SCAN at 500 eV (PAW, Γ point, dipole correction) then relaxed it for up to 12 steps, towards 0.12 eV/Å. Atoms tagged 0 stayed where the potentials put them, and those tagged 2 moved as one body. The undoped stacks' and crystalline oxides' values were calculated beforehand in the DFT code, with the same PAW files. A threshold shift is the vacuum step of a blank, which is the same stack with a layer of HfO₂, less this stack's.", "check_against_measurements": "This method missed its check: for six elements, differences between mean shifts were 0.32 V off, where 0.25 was allowed and predicting no change gives 0.44. That supports a large change's direction, and not its size. The other quantities are unchecked. No measured shift was compared for B. No measured shift was compared for Ce.", "limits": "There is no silicon channel, gate metal or fixed charge, and the layer was put at the interface by hand. The potentials have no explicit long-range electrostatics. PET-MAD's energies favour large dipoles more than r²SCAN's do, so it probably exaggerates differences between layers. The slab's free faces can set its gap. The melt's height is fixed by an assumed volume for each oxide, which the added thickness mostly repeats.", "note": "This is one small glass. Its step scatters from glass to glass by 0.6 to 1.2 V, depending on the layer, so only the mean of many is a prediction. A state's shares are as the DFT code divides it among the atoms, and another division would give other shares.", "zero_of_the_shifts": "The blank only adds HfO₂ to HfO₂, which should shift nothing, yet its vacuum step lies 0.26 ± 0.05 V from that of the stack with no layer, for an unknown cause. So the zero of these shifts is unsure by about that much, and those from the blank were mostly more negative than the measured ones.", "threshold_shift_of_all_cells_V": {"mean": -0.508, "standard_error": 0.073, "cells": 122, "mean_from_the_stack_with_no_layer": -0.241}, "r2SCAN": {"vacuum_step_hafnia_less_silica_eV": -0.792, "slab_gap_eV": 1.163, "highest_filled_state_shares": {"Si": 0.0, "O": 0.94, "Hf": 0.05, "B": 0.0, "Ce": 0.0}, "lowest_empty_state_shares": {"Si": 0.0, "O": 0.04, "Hf": 0.0, "B": 0.0, "Ce": 0.96}, "threshold_shift_V": -0.368, "largest_force_left_eV_per_angstrom": 0.082, "dopants": {"B": {"effective_coordination_number": 2.78, "oxygen_bond_angstrom": 1.351, "share_of_its_oxygens_on_Si": 0.31, "share_of_its_oxygens_on_Hf": 0.56}, "Ce": {"effective_coordination_number": 4.14, "oxygen_bond_angstrom": 2.169, "share_of_its_oxygens_on_Si": 0.4, "share_of_its_oxygens_on_Hf": 0.5}}, "Si_O_Si_bridges": 40, "oxygens_on_one_Si": 16, "O_O_bonds": 0}, "structure_from_the_learned_potentials": {"cell_angstrom": [10.5, 10.5, 29.0], "elements": "Si Si O O Si O Si O Si Si O O O O O O Si O O Si O O Si O O O O O Si O O O O Si O O Si Si O O Si O Si Si O O Si Si O O O O O O Si O O O O O O O Si O O Si O Si Si O O Si O O O O O O Hf O Hf O O O Hf O O O O O O O Hf O O Hf O O O Hf O Hf Hf Hf Hf O Hf O Hf Hf O Hf O O O O O Hf O O Hf Hf O O Hf Hf O O O O O O O O O Hf Hf O O O Hf O Hf Hf B Ce O O O O O B O O O O O B B O B B O O Ce", "tags": "010100001110000111011110010011111110011000011100010101100011100111101110222111122111211111221222111121221221211221212112212121111211122211211112111111111111111111111", "positions_angstrom": [[4.026, 0.804, 6.136], [5.558, 3.495, 16.437], [7.85, 9.579, 5.29], [7.954, 6.625, 9.975], [6.425, 9.243, 6.047], [7.815, 1.216, 8.503], [9.622, 6.257, 5.965], [5.628, 2.714, 8.783], [4.53, 7.423, 10.929], [2.926, 2.377, 10.68], [1.476, 6.929, 13.0], [0.784, 2.546, 5.445], [5.471, 4.987, 5.496], [0.204, 5.222, 5.264], [9.85, 6.064, 7.584], [5.591, 7.529, 9.688], [7.03, 2.183, 9.519], [0.772, 8.413, 10.902], [6.724, 6.075, 7.557], [6.572, 6.362, 9.156], [10.367, 4.577, 9.779], [4.686, 0.563, 13.236], [9.233, 3.979, 10.792], [9.876, 7.841, 5.618], [8.093, 5.905, 5.455], [4.833, 8.579, 12.013], [2.8, 4.302, 5.384], [1.184, 4.244, 7.457], [8.208, 6.59, 11.614], [6.858, 1.28, 10.89], [1.322, 6.646, 8.921], [1.97, 1.703, 9.584], [8.558, 8.652, 15.226], [4.752, 4.03, 9.049], [5.791, 5.047, 9.694], [3.598, 0.368, 7.669], [8.024, 10.09, 8.413], [1.732, 8.072, 9.658], [6.916, 7.088, 12.445], [4.524, 2.376, 5.98], [1.084, 0.961, 5.748], [5.212, 10.276, 5.663], [9.383, 9.387, 5.859], [7.863, 0.038, 11.392], [8.582, 5.037, 11.833], [3.786, 4.107, 12.867], [1.238, 4.073, 5.846], [2.177, 0.593, 8.458], [4.113, 4.438, 7.637], [7.09, 9.249, 17.48], [6.049, 7.687, 5.649], [3.161, 7.712, 10.228], [2.629, 0.649, 5.267], [8.151, 9.68, 9.994], [7.815, 8.092, 16.508], [6.734, 9.429, 7.65], [9.28, 9.691, 7.465], [1.032, 0.646, 7.336], [8.032, 3.402, 9.859], [10.01, 2.935, 11.705], [1.892, 9.541, 8.976], [10.432, 10.447, 5.166], [4.257, 4.004, 6.079], [7.067, 9.701, 12.524], [9.584, 3.205, 14.771], [0.407, 7.994, 12.4], [9.184, 0.535, 12.145], [0.467, 5.274, 8.477], [6.155, 8.439, 12.966], [9.397, 7.465, 12.224], [0.445, 9.225, 13.469], [6.55, 6.152, 5.962], [5.454, 9.726, 23.022], [7.92, 8.306, 21.679], [2.904, 9.849, 23.135], [3.984, 9.769, 19.259], [4.791, 4.914, 16.806], [0.09, 0.955, 21.099], [0.039, 1.028, 18.999], [10.427, 9.877, 23.178], [9.756, 1.303, 22.825], [0.85, 2.803, 19.549], [0.088, 8.137, 21.072], [5.662, 8.45, 14.525], [9.523, 4.64, 22.692], [6.726, 6.864, 16.549], [1.414, 0.987, 17.528], [4.921, 2.56, 15.304], [5.444, 2.634, 17.864], [0.286, 4.714, 21.108], [3.016, 6.507, 23.063], [7.944, 4.455, 21.508], [4.702, 1.235, 19.123], [0.519, 2.966, 22.972], [8.389, 6.332, 23.153], [6.676, 9.911, 21.452], [9.801, 0.641, 15.365], [9.384, 6.003, 19.29], [5.347, 4.934, 21.052], [2.61, 9.601, 17.672], [5.484, 1.25, 21.216], [5.211, 7.98, 18.903], [4.159, 8.189, 22.573], [1.849, 2.962, 21.446], [7.9, 5.566, 17.972], [2.672, 8.216, 21.159], [1.56, 9.912, 21.529], [7.11, 0.987, 15.707], [4.211, 1.003, 22.826], [8.516, 2.296, 16.213], [1.324, 6.548, 19.336], [9.581, 7.982, 22.73], [0.329, 6.392, 23.034], [5.376, 8.308, 20.935], [2.749, 4.754, 21.218], [6.72, 4.43, 18.96], [5.736, 1.693, 23.834], [4.76, 4.505, 19.083], [4.002, 0.616, 17.241], [8.606, 2.912, 23.534], [6.885, 6.281, 21.635], [0.454, 4.705, 18.856], [7.995, 0.822, 22.104], [2.004, 10.347, 15.632], [4.278, 4.89, 22.727], [0.68, 4.288, 15.673], [9.602, 4.402, 17.244], [1.538, 4.06, 13.769], [6.908, 6.971, 19.425], [3.435, 2.967, 22.896], [1.225, 9.748, 19.403], [6.742, 10.445, 19.41], [4.144, 8.307, 17.024], [5.507, 6.719, 23.009], [2.689, 1.098, 21.304], [1.642, 6.416, 21.464], [4.714, 6.759, 15.597], [9.018, 9.721, 18.943], [5.967, 4.245, 23.514], [9.032, 1.755, 18.024], [10.468, 9.314, 15.376], [1.477, 2.221, 15.444], [10.35, 7.906, 18.897], [6.796, 2.76, 22.594], [2.527, 3.654, 12.995], [5.201, 0.415, 15.471], [2.223, 2.528, 12.13], [4.113, 1.224, 10.889], [2.859, 6.804, 14.939], [7.152, 3.84, 16.294], [0.817, 8.575, 17.168], [7.695, 9.848, 18.601], [0.569, 6.228, 15.098], [4.158, 6.405, 19.036], [4.414, 6.02, 11.721], [1.7, 4.508, 17.332], [3.71, 2.844, 19.693], [4.503, 0.841, 12.054], [1.629, 1.101, 16.143], [3.546, 3.718, 10.086], [4.458, 5.32, 12.888], [1.644, 6.631, 14.351], [5.138, 5.691, 13.99], [8.978, 7.425, 17.409], [10.495, 1.756, 13.339]]}, "structure_after_r2SCAN": {"cell_angstrom": [10.5, 10.5, 29.0], "elements": "Si Si O O Si O Si O Si Si O O O O O O Si O O Si O O Si O O O O O Si O O O O Si O O Si Si O O Si O Si Si O O Si Si O O O O O O Si O O O O O O O Si O O Si O Si Si O O Si O O O O O O Hf O Hf O O O Hf O O O O O O O Hf O O Hf O O O Hf O Hf Hf Hf Hf O Hf O Hf Hf O Hf O O O O O Hf O O Hf Hf O O Hf Hf O O O O O O O O O Hf Hf O O O Hf O Hf Hf B Ce O O O O O B O O O O O B B O B B O O Ce", "tags": "010100001110000111011110010011111110011000011100010101100011100111101110222111122111211111221222111121221221211221212112212121111211122211211112111111111111111111111", "positions_angstrom": [[4.026, 0.804, 6.136], [5.532, 3.415, 16.31], [7.85, 9.579, 5.29], [7.917, 6.641, 9.954], [6.425, 9.243, 6.047], [7.815, 1.216, 8.503], [9.622, 6.257, 5.965], [5.628, 2.714, 8.783], [4.487, 7.433, 10.894], [2.937, 2.347, 10.652], [1.421, 6.898, 12.846], [0.784, 2.546, 5.445], [5.471, 4.987, 5.496], [0.204, 5.222, 5.264], [9.85, 6.064, 7.584], [5.511, 7.511, 9.622], [7.025, 2.18, 9.516], [0.643, 8.407, 10.786], [6.724, 6.075, 7.557], [6.54, 6.363, 9.142], [10.358, 4.6, 9.78], [4.596, 0.523, 13.157], [9.234, 3.974, 10.782], [9.876, 7.841, 5.618], [8.093, 5.905, 5.455], [4.847, 8.606, 11.943], [2.8, 4.302, 5.384], [1.184, 4.244, 7.457], [8.177, 6.581, 11.583], [6.832, 1.269, 10.883], [1.354, 6.633, 8.88], [1.942, 1.698, 9.582], [8.506, 8.593, 15.095], [4.753, 4.026, 9.044], [5.785, 5.04, 9.7], [3.598, 0.368, 7.669], [8.024, 10.09, 8.413], [1.695, 8.072, 9.616], [6.876, 7.078, 12.395], [4.524, 2.376, 5.98], [1.084, 0.961, 5.748], [5.212, 10.276, 5.663], [9.383, 9.387, 5.859], [7.845, 0.028, 11.366], [8.561, 5.034, 11.807], [3.869, 4.041, 12.763], [1.238, 4.073, 5.846], [2.177, 0.593, 8.458], [4.113, 4.438, 7.637], [7.004, 9.158, 17.313], [6.049, 7.687, 5.649], [3.086, 7.761, 10.291], [2.629, 0.649, 5.267], [8.113, 9.654, 9.985], [7.75, 8.004, 16.359], [6.734, 9.429, 7.65], [9.28, 9.691, 7.465], [1.032, 0.646, 7.336], [8.032, 3.389, 9.859], [10.036, 2.936, 11.68], [1.893, 9.542, 8.954], [10.432, 10.447, 5.166], [4.257, 4.004, 6.079], [7.066, 9.712, 12.528], [9.616, 3.15, 14.612], [0.355, 7.987, 12.299], [9.191, 0.525, 12.064], [0.467, 5.274, 8.477], [6.147, 8.436, 12.916], [9.338, 7.474, 12.208], [0.437, 9.212, 13.37], [6.55, 6.152, 5.962], [5.346, 9.581, 22.887], [7.812, 8.161, 21.544], [2.797, 9.704, 23.0], [3.873, 9.672, 19.13], [4.738, 4.819, 16.669], [-0.02, 0.82, 20.962], [-0.043, 0.894, 18.873], [10.32, 9.732, 23.043], [9.648, 1.158, 22.69], [0.768, 2.67, 19.414], [-0.029, 7.989, 20.933], [5.63, 8.428, 14.46], [9.415, 4.495, 22.557], [6.673, 6.767, 16.379], [1.358, 0.88, 17.426], [4.914, 2.498, 15.148], [5.395, 2.517, 17.707], [0.172, 4.581, 20.966], [2.908, 6.362, 22.928], [7.836, 4.31, 21.373], [4.647, 1.112, 18.979], [0.412, 2.821, 22.836], [8.281, 6.187, 23.018], [6.568, 9.766, 21.317], [9.781, 0.601, 15.276], [9.287, 5.87, 19.131], [5.244, 4.79, 20.915], [2.539, 9.489, 17.536], [5.376, 1.105, 21.081], [5.113, 7.86, 18.777], [4.051, 8.044, 22.438], [1.741, 2.817, 21.311], [7.808, 5.464, 17.811], [2.564, 8.071, 21.024], [1.453, 9.767, 21.394], [7.117, 1.008, 15.628], [4.103, 0.858, 22.691], [8.544, 2.288, 16.117], [1.218, 6.422, 19.2], [9.473, 7.836, 22.595], [0.221, 6.247, 22.899], [5.262, 8.181, 20.796], [2.642, 4.609, 21.083], [6.63, 4.347, 18.819], [5.629, 1.548, 23.698], [4.668, 4.386, 18.943], [3.96, 0.489, 17.092], [8.499, 2.767, 23.399], [6.777, 6.136, 21.5], [0.359, 4.571, 18.734], [7.887, 0.677, 21.969], [1.947, 10.302, 15.503], [4.171, 4.745, 22.592], [0.688, 4.253, 15.564], [9.559, 4.255, 17.08], [1.654, 4.072, 13.731], [6.818, 6.883, 19.25], [3.328, 2.822, 22.761], [1.119, 9.596, 19.266], [6.642, 10.312, 19.263], [4.053, 8.172, 16.908], [5.4, 6.574, 22.874], [2.581, 0.953, 21.169], [1.535, 6.271, 21.329], [4.668, 6.67, 15.486], [8.921, 9.607, 18.793], [5.86, 4.1, 23.378], [8.967, 1.67, 17.926], [10.412, 9.257, 15.265], [1.462, 2.187, 15.387], [10.276, 7.79, 18.759], [6.689, 2.614, 22.459], [2.61, 3.614, 12.948], [5.225, 0.37, 15.369], [2.263, 2.48, 12.113], [4.11, 1.168, 10.797], [2.853, 6.716, 14.737], [7.121, 3.794, 16.182], [0.741, 8.492, 17.018], [7.604, 9.735, 18.45], [0.556, 6.188, 14.963], [4.073, 6.283, 18.919], [4.379, 6.032, 11.682], [1.661, 4.456, 17.246], [3.649, 2.708, 19.554], [4.486, 0.765, 11.961], [1.592, 1.04, 16.053], [3.535, 3.692, 10.058], [4.5, 5.278, 12.808], [1.619, 6.568, 14.182], [5.197, 5.62, 13.904], [8.899, 7.328, 17.267], [10.532, 1.696, 13.272]]}, "run_times": ["melt and quench of 2 cells with the learned potential PET-MAD, 64 runs (165 atoms): 2,127 to 4,550 s each on 4 vCPUs (AMD EPYC, Intel Xeon).", "r²SCAN relaxation, 126 runs (165 atoms): 375 to 9,217 s each on 16 vCPUs (AMD EPYC, Intel Xeon).", "HSE06 single point, 3 runs (165 atoms): 893 to 955 s each on 16 vCPUs (Intel Xeon).", "r²SCAN relaxation, with no result as it passed its time limit: 21,604 s on 16 vCPUs (Intel Xeon)."]}